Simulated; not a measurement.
{"formula": "Ag2CdGeSe4", "space_group": "I-42m", "property": "point defect", "of": {"defect": "Er on Cd's site"}, "method": {"name": "HSE06 supercell at one k-point, with the atoms held where r²SCAN+rVV10 left them after a search in PBEsol, and corrected for its size, with the 4f electrons of Er held in the core, as many as Er³⁺ has", "program": "VASP 6.6.1, with our DFT code for the band gap and the permittivities, and pydefect 0.10.1 for the correction", "known_error": "This sort of defect wasn't checked systematically, but donors' levels deeper than 0.1 eV were 0.3 eV from measured ones on average, and anion vacancies' 0.5 eV; any level at which the 4f shell of Er gains or loses an electron is missing, and so is any charge that needs one."}, "notes": ["Charges from +1 to −1 were calculated, in a supercell of 48 atoms whose images lie 11.1 Å apart. There, at one mean-value k-point, away from Γ, VASP relaxed eleven defect structures with PBEsol, and then, with r²SCAN+rVV10, the best at each charge that the defect held. A relaxation stops, often at its first step in the second functional, once it is predicted to gain under 4 meV more in the first or 8 meV in the second, and that gain is counted. One that runs out of steps may have up to 50 meV left. The size correction (after Kumagai and Oba) uses a static permittivity of 10.2 to 11.7 by axis, from our DFT code's perturbation theory with r²SCAN. That functional gives this crystal a direct gap of only 0.32 eV, so the permittivity is a rough one, from a coarse k-mesh that avoids the points of high symmetry.", "The 4f electrons of Er are held in the core, so any band edge, level or trapping that they would bring is left out.", "Only the nearest neighbours are listed, so longer bonds may be left out.", "A shallow level's depth isn't the hybrid's own, since the model takes its mass and permittivity from the study in r²SCAN.", "The remaining notes are on the crystal's structure and ground state.", "r²SCAN+rVV10 puts Cu's and Ag's filled d levels too high, so such a compound's gap is typically 0.6 to 1.1 eV too narrow, and can close."], "structure": {"cell": {"a": 5.856, "c": 12.126}, "sites": [["Ag", "4d", 0, 0.5, 0.25], ["Cd", "2a", 0, 0, 0], ["Ge", "2b", 0, 0, 0.5], ["Se", "8i", 0.2286, 0.2286, 0.3812]], "relaxed_in": "r²SCAN+rVV10", "starting_structure": "a calculated one, made by putting other elements into a structure from the Materials Project or the Crystallography Open Database and relaxing it with the learned potential PET-OMat"}, "values": {"host_band_gap_eV": 0.88, "stable_charges": [1, 0], "transition_levels": [{"charges": "+1/0", "above_valence_band_eV": 0.86, "below_conduction_band_eV": 0.01, "kind": "shallow donor"}]}, "ground_state": {"method": "r²SCAN+rVV10", "program": "our DFT code", "energy_above_hull_meV_per_atom": 21, "magnetic_order": "none"}, "notes_on_the_results": {"notes": ["VASP then ran HSE06 on two of the defect's structures and on the perfect cell, with the atoms held. Those are the states that were stable in r²SCAN or might become so, and the hybrid hasn't tested any other charge. The valence-band top is the perfect cell's highest level, moved by r²SCAN's step from its k-point to the true top, and the gap of 0.9 eV is HSE06's by our DFT code.", "As the Fermi level rises through the gap, the defect's charge goes from +1 to 0. (+1/0) is shallow: no deeper state of its electron was found, and a hydrogen-like model with a calculated band mass of 0.093 free-electron masses binds it by roughly 0.01 eV. No negative state was found to be stable in the gap.", "Counting from the valence-band top, the study from r²SCAN+rVV10's energies, in the same gap, has (+1/0) shallow, about 0.01 eV from the conduction-band bottom by a hydrogen-like model.", "At a charge of +1, it has 4 Se at 2.73 Å, where Cd had 4 Se at 2.67 Å."]}, "run_times": {"this_property": ["Our DFT code, r²SCAN single point, 2 runs (8 atoms): 10 s (75 k-points) and 18 s (200 k-points) on 4 vCPUs (AMD EPYC).", "Our DFT code, r²SCAN single point with band energies, 3 runs (8 atoms): from 12 s (147 k-points, bands at 3 k-points) to 26 s (147 k-points, bands at 70 k-points) on 4 vCPUs (AMD EPYC), summing to 50 s.", "Our DFT code, HSE06 single point with band energies (8 atoms, 75 k-points, bands at 1 k-point): 52 s on 16 vCPUs (AMD EPYC).", "Our DFT code, HSE06 single point (8 atoms, 75 k-points): 32 s on 16 vCPUs (AMD EPYC).", "Our DFT code, r²SCAN DFPT permittivity and Born charges with their ground state (8 atoms, 75 k-points): 15 min on 4 vCPUs (AMD EPYC).", "Our DFT code, r²SCAN DFPT Γ-point phonons with their ground state (8 atoms, 75 k-points): 15 min on 16 vCPUs (AMD EPYC).", "pydefect, finite-size charge corrections, 14 runs: 2 to 3 s each on 4 vCPUs (AMD EPYC), summing to 30 s.", "Its runs, timed or not, include those on the perfect crystal, and the semilocal search for the defect's structures."]}}